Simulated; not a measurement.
{"material": "LaPd3S4", "space_group": "Pm-3n (223)", "method": "Plane-wave PAW DFT in our DFT code, on a perfect, fully ordered crystal, which may really be disordered, or stable only at another pressure or temperature. The main method, r²SCAN, relaxed it at 0 K within its space group, and searched its primitive cell for a lower electronic or magnetic state. Its Fermi surface is in r²SCAN, PBEsol, LAK (the meta-GGA of Lebeda, Aschebrock and Kümmel), HSE06 and r²SCAN with spin–orbit coupling, all from that structure and any moments, with no further search. Spin–orbit coupling is left out unless it's named. The interpolated bands were cut into sheets at a row of energies, for a thermal mean at 295 K, and Chambers's formula was summed over the electrons' semiclassical orbits on them, without magnetic breakdown. Except in any section on phonons, the scattering isn't calculated. Every state is assumed to have either the same mean free path λ or the same relaxation time, whose size then cancels from the weak-field Hall coefficient. In PBEsol and HSE06 the sheets are the program's coarser ones, since the run with the usual ones failed. The Hall tensors for assumed scattering in PBEsol and HSE06, at 295 K, and any bands' parts of them, come instead from further runs, in which our own code summed the weak-field limit of Chambers's formula over the sheets' triangles, with no orbits. Those sheets were cut at the usual accuracy.", "definitions": "The Hall tensor R is that of E = (R B) × J, and is negative for electrons. Its mean is a third of its trace. The Hall density is 1/|eR|, from that mean, and counts the carriers only for a single round pocket. ρλ is the resistivity times an equal path, and its mean is that of the mean conductivity. The Hall mobility is the size of the mean R over the mean resistivity, so in an anisotropic metal it mixes directions. It's left out where the anisotropy is extreme, or puts it above the mobility for every choice of axes. The ballistic conductance is per area of the named plane. x lies along a, y in the plane of a and b, and z at right angles to both.", "tests": "Our tests, as shares of a Hall tensor's largest component (or of 0.5e-10 m³/C, if that is more), for assumed scattering: in the main method, finer meshes and sheets moved about 4,000 metals' tensors at 0 K by a median 0.3%, about one in 100 by over 10%, and the worst by 56%. Our own sum over the triangles stands in for the orbits where the usual sheets failed, where ρλ differs over tenfold between directions, or where the tensors at 0 and 295 K lie very far apart. In PBEsol, VASP with BoltzTraP2 repeated 131 cells of up to 8 atoms within a median 2.5% for equal paths and 5% for equal times, though a tenth were over about 20% off, and the worst 73%. The finer settings moved the mean transverse magnetoresistance at 100 T nm by a median 0.3% of itself and up to 20%, where it's over 0.001%. HSE06's k-mesh is twice as coarse as the others', and neither it nor the phonons' meshes were tested.", "lab_check": "Our Hall coefficients missed their lab check, which was fixed beforehand for equal paths. In 15 nonmagnetic compounds at room temperature, two of them silicides and none an aluminide, the main method's differed from the measured ones by a median 59%, with one sign wrong, and 5 of 14 elements' signs were wrong too. For equal times the compounds' differed by 57%, with no sign wrong. With the phonons' own scattering they differed by 39%, with no sign wrong, in the 14 that gave a value. Most of the measurements are of films or were read off figures, and three doubtful ones were left out. Other studies of three of our worst misses, which we looked for only afterwards, differ from those used by up to tenfold and lie nearer to ours, so these figures may overstate our errors up to twofold.", "doubts": ["Some of these results are doubtful; see the notes after them."], "with_the_phonons'_scattering": "Its phonons weren't calculated, so its stability is unchecked too.", "Hall_coefficient_at_295_K_for_assumed_scattering_1e-10_m3_C": {"r²SCAN": {"equal_mean_free_paths": 2.58, "equal_relaxation_times": -6.74}, "PBEsol": {"equal_mean_free_paths": 1.87, "equal_relaxation_times": -6.97}, "LAK": {"equal_mean_free_paths": 2.76, "equal_relaxation_times": -6.67}, "HSE06": {"equal_mean_free_paths": 4.56, "equal_relaxation_times": -4.74}, "r²SCAN with spin–orbit coupling": {"equal_mean_free_paths": 2.92, "equal_relaxation_times": -5.14}}, "its_mean_for_equal_paths": {"sign": "All 5 methods with a value have it positive, though they share that assumption.", "range_across_methods_1e-10_m3_C": 2.69, "as_percent_of_their_mean_size": 92.0, "equal_times_give_the_opposite_sign_in": ["r²SCAN", "PBEsol", "LAK", "HSE06", "r²SCAN with spin–orbit coupling"]}, "by_band_in_r²SCAN_for_equal_paths": {"about": "The bands near the Fermi level, upwards in energy, but for those with next to no part. Two that a screw axis sticks together on a face of the zone count as one.", "bands": [{"percent_of_the_conductivity": 59.1, "part_of_the_mean_Hall_coefficient_1e-10_m3_C": 8.04}, {"percent_of_the_conductivity": 40.7, "part_of_the_mean_Hall_coefficient_1e-10_m3_C": -5.24}, {"percent_of_the_conductivity": 0.2, "part_of_the_mean_Hall_coefficient_1e-10_m3_C": -0.209}]}, "magnetoresistance": {"about": "The rise of the resistivity in a field, in % and to no finer than 0.001, for equal paths. It depends only on the field times the path. A mean is over fields and currents along x, y and z. These values have no lab check.", "transverse_mean": {"r²SCAN": {"100 T nm": 3.1, "1000 T nm": 69.0}, "PBEsol": {"100 T nm": 2.9, "1000 T nm": 66.0}, "LAK": {"100 T nm": 3.1, "1000 T nm": 71.0}, "HSE06": {"100 T nm": 3.1, "1000 T nm": 69.0}, "r²SCAN with spin–orbit coupling": {"100 T nm": 2.5, "1000 T nm": 69.0}}, "longitudinal_mean": {"r²SCAN": {"100 T nm": 1.7, "1000 T nm": 19.0}, "PBEsol": {"100 T nm": 1.6, "1000 T nm": 19.0}, "LAK": {"100 T nm": 1.7, "1000 T nm": 17.0}, "HSE06": {"100 T nm": 1.8, "1000 T nm": 18.0}, "r²SCAN with spin–orbit coupling": {"100 T nm": 1.2, "1000 T nm": 16.0}}}, "Fermi_surface": {"r²SCAN": {"rho_lambda_1e-16_ohm_m2": 28.6, "mean_speed_1e5_m_s": 3.52, "ballistic_conductance_1e15_S_m2": {"(001)": 0.236, "(110)": 0.262, "(111)": 0.276}}, "PBEsol": {"rho_lambda_1e-16_ohm_m2": 28.5, "mean_speed_1e5_m_s": 3.41, "ballistic_conductance_1e15_S_m2": {"(001)": 0.239, "(110)": 0.264, "(111)": 0.276}}, "LAK": {"rho_lambda_1e-16_ohm_m2": 29.4, "mean_speed_1e5_m_s": 3.47, "ballistic_conductance_1e15_S_m2": {"(001)": 0.229, "(110)": 0.255, "(111)": 0.269}}, "HSE06": {"rho_lambda_1e-16_ohm_m2": 29.6, "mean_speed_1e5_m_s": 4.15, "ballistic_conductance_1e15_S_m2": {"(001)": 0.226, "(110)": 0.253, "(111)": 0.268}}, "r²SCAN with spin–orbit coupling": {"rho_lambda_1e-16_ohm_m2": 30.2, "mean_speed_1e5_m_s": 3.35, "ballistic_conductance_1e15_S_m2": {"(001)": 0.221, "(110)": 0.248, "(111)": 0.262}}}, "at_0_K": {"Hall_coefficient_1e-10_m3_C": {"r²SCAN": {"equal_mean_free_paths": 7.89, "equal_relaxation_times": -5.62}}, "largest_change_of_a_component_with_finer_meshes_and_sheets_in_r²SCAN": {"equal_mean_free_paths": {"1e-10_m3_C": 0.021, "percent_of_the_largest_component": 0.3}, "equal_relaxation_times": {"1e-10_m3_C": 0.034, "percent_of_the_largest_component": 0.6}}}, "copper_calculated_likewise": {"Hall_coefficient_at_295_K_1e-10_m3_C": {"with_the_phonons'_scattering": {"r²SCAN": -0.399, "PBEsol": -0.389, "RPBE": -0.477}, "equal_mean_free_paths": {"r²SCAN": -0.357, "PBEsol": -0.358, "LAK": -0.35, "HSE06": -0.375}, "equal_relaxation_times": {"r²SCAN": -0.452, "PBEsol": -0.453, "LAK": -0.444, "HSE06": -0.472}}, "transverse_magnetoresistance_at_100_T_nm_percent": {"r²SCAN": 0.027, "PBEsol": 0.027, "LAK": 0.027, "HSE06": 0.028}}, "structure_in_r²SCAN": {"conventional_cell": {"lengths_A": [6.7673, 6.7673, 6.7673], "angles_deg": [90.0, 90.0, 90.0]}, "primitive_vectors_A": [[6.7673, 0.0, 0.0], [0.0, 6.7673, 0.0], [0.0, 0.0, 6.7673]], "fractional_sites": [["La", 0.0, 0.0, 0.0], ["La", 0.5, 0.5, 0.5], ["Pd", 0.25, 0.0, 0.5], ["Pd", 0.75, 0.0, 0.5], ["Pd", 0.5, 0.25, 0.0], ["Pd", 0.5, 0.75, 0.0], ["Pd", 0.0, 0.5, 0.25], ["Pd", 0.0, 0.5, 0.75], ["S", 0.25, 0.25, 0.25], ["S", 0.75, 0.75, 0.25], ["S", 0.75, 0.25, 0.75], ["S", 0.25, 0.75, 0.75], ["S", 0.75, 0.75, 0.75], ["S", 0.25, 0.25, 0.75], ["S", 0.25, 0.75, 0.25], ["S", 0.75, 0.25, 0.25]]}, "notes_on_the_results": {"doubts": ["In HSE06 the program warned of a possible lower state, with a gap or unpaired spins, though true metals can get that warning too. None was searched for.", "The mean Hall coefficient's sign depends on the scattering: r²SCAN's for equal paths is the opposite of that for equal times, and so may be wrong.", "In r²SCAN its bands' parts of the mean Hall coefficient for equal paths nearly cancel, so unequal scattering could change even its sign.", "In PBEsol the Hall tensor's terms change sharply with energy, which our row of energies may not resolve, so at 295 K it may be 10% off or more."]}, "run_times": ["r²SCAN relaxation of the crystal, with a search for lower electronic states, in our DFT code (16 atoms): 54 s on 32 vCPUs (AMD EPYC).", "r²SCAN Fermi sheets at 295 K, with their orbits in a magnetic field, in our DFT code (16 atoms): 333 s on 16 vCPUs (Intel Xeon).", "r²SCAN Fermi sheets at 0 K, with their orbits in a magnetic field, in our DFT code, 2 runs (16 atoms): 19 to 165 s each on 16 vCPUs (AMD EPYC, Intel Xeon).", "PBEsol Fermi sheets at 295 K, with their orbits in a magnetic field, in our DFT code, in which at least one calculation stopped for want of memory: 122 s on 16 vCPUs (Intel Xeon).", "PBEsol Fermi sheets at 295 K, with their orbits in a magnetic field, in our DFT code (16 atoms): 40 s on 16 vCPUs (Intel Xeon).", "LAK Fermi sheets at 295 K, with their orbits in a magnetic field, in our DFT code (16 atoms): 244 s on 16 vCPUs (AMD EPYC).", "HSE06 Fermi sheets at 295 K, with their orbits in a magnetic field, in our DFT code, in which at least one calculation stopped for want of memory: 82 s on 16 vCPUs (AMD EPYC).", "HSE06 Fermi sheets at 295 K, with their orbits in a magnetic field, in our DFT code (16 atoms): 103 s on 16 vCPUs (Intel Xeon).", "r²SCAN with spin–orbit coupling Fermi sheets at 295 K, with their orbits in a magnetic field, in our DFT code (16 atoms): 137 s on 16 vCPUs (AMD EPYC).", "PBEsol Fermi sheets at 295 K, for the sum over their triangles, in our DFT code (16 atoms): 314 s on 16 vCPUs (Intel Xeon).", "HSE06 Fermi sheets at 295 K, for the sum over their triangles, in our DFT code (16 atoms): 332 s on 16 vCPUs (AMD EPYC)."]}